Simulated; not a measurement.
{"formula": "ZrTaMn", "space_group": "Imma", "property": "magnetic ground state among collinear orders", "method": {"name": "r²SCAN", "program": "dft", "known_error": "On metals of V to Ni other than oxides and halides in our tests, it told rightly whether a magnet has a net moment or is an antiferromagnet in 82 of 96, made strong magnets' net moments 14% too large on average, and gave moments to 13 of 22 that have no magnetic order. Its competing phases and elements may have used any of our builds. Put on one zero, their energies agreed within 0.13 meV per atom in nine of ten, but about one magnetic run in fifty ended in another state."}, "notes": ["The moments are spins alone, and a site's is that within a sphere whose radius is about 0.4 of its atom's shortest bond.", "The values with spin–orbit coupling rest on a further run, with no atom moved and the spins started along c. All the others leave it out.", "Plain r²SCAN's moments in the antiferromagnetic metals that we tested were about right where the measured ones are large, but 1 to 2 μB too high where those are about 2 μB or less. Plain r²SCAN also gives moments, small or large, to many metals that have no magnetic order."], "caution": "Some of these results are doubtful; see the notes after them.", "structure": {"cell": {"a": 5.259, "b": 5.409, "c": 7.655}, "sites": [["Zr", "4e", 0, 0.25, 0.6235], ["Ta", "4a", 0, 0, 0], ["Mn", "4c", 0.25, 0.25, 0.25]], "relaxed_in": "r²SCAN", "starting_structure": "a calculated one from the Alexandria database"}, "values": {"magnetic_order": "antiferromagnetic", "kind_of_order_is_decided_in_this_method": true, "net_moment_μB_per_formula_unit": 0.0, "site_moments_μB": {"Mn": [2.96, -2.96]}, "with_spin_orbit": {"sizes_of_spin_moments_μB": {"Mn": 2.94}}, "without_it_on_the_same_k_points": {"sizes_of_spin_moments_μB": {"Mn": 2.95}}, "list_of_orders": [{"order": "the ground state's order (spins opposed in all of the Mn–Mn pairs at 2.63 Å and none at 4.69 Å)", "energy_meV_per_magnetic_atom": -83}, {"order": "spins opposed in none of the Mn–Mn pairs at 2.63 Å and all at 4.69 Å", "energy_meV_per_magnetic_atom": -29}, {"order": "spins opposed in all of the Mn–Mn pairs at 2.63 Å and all at 4.69 Å", "energy_meV_per_magnetic_atom": -5.7}, {"order": "spins opposed in half of the Mn–Mn pairs at 2.63 Å and half at 4.69 Å", "energy_meV_per_magnetic_atom": -2.1}, {"order": "parallel spins on Mn with Zr and Ta opposed", "energy_meV_per_magnetic_atom": 0}]}, "ground_state": {"method": "r²SCAN", "program": "dft", "energy_above_hull_meV_per_atom": 41}, "notes_on_the_results": {"notes": ["By their coarse meshes of k-points, the list's energies can be several meV off.", "Spins are opposed in all of the Mn–Mn pairs at 2.63 Å. The spins form alternating (100) layers, 2.6 Å apart.", "This is the lowest state found from 23 collinear starts. The list's distances and energies, per Mn, are from rougher runs with fewer k-points, on one structure close to the final one. With the two compared states relaxed and with the full k-points, this state lies 10.5 meV per Mn below the state whose large Mn spins are parallel. The list leaves out further states, from +41 up."]}}